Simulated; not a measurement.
{"formula": "Ag2O", "space_group": "Pn-3m", "property": "Raman spectrum", "method": {"name": "harmonic modes at Γ, from force constants and Raman tensors by perturbation theory in r²SCAN, with Placzek's formula for a powder's areas at 532 nm and 300 K, off resonance", "program": "The DFT code, with our own scripts for the modes, their symmetries and their areas", "known_error": "In our tests on 40 insulators, half of 110 measured Raman lines were met within 1.4%, and nine in ten within 7%."}, "notes": ["Only a few kinds of bond are examined in naming a mode's motion, so it may also stretch others.", "Wavevectors q are in the reciprocal axes of the conventional cell.", "The remaining notes are on the crystal's structure and ground state.", "r²SCAN puts Cu's and Ag's filled d levels too high, so such a compound's gap is typically 0.8 to 1.5 eV too narrow, and can close."], "caution": "Some of these results are doubtful; see the notes after them.", "values": {"lines_allowed_by_symmetry": 1, "strongest_line_cm-1": 436, "strongest_line_percent_of_area": null, "strongest_line_efficiency_1e-9_per_cm_per_sr": null, "total_efficiency_1e-9_per_cm_per_sr": null, "lines": [{"frequency_cm-1": 436, "symmetry": "T2g", "area_percent_of_strongest": null, "kinetic_energy_and_motion": "O 100%; stretches Ag–O"}], "optical_modes_by_where_symmetry_allows_them": {"Raman": "T2g", "infrared": "2T1u", "neither Raman nor infrared": "A2u + Eu + T2u"}, "mean_electronic_permittivity": null}, "structure": {"origin_choice": 2, "cell": {"a": 4.757}, "sites": [["Ag", "4b", 0, 0, 0], ["O", "2a", 0.25, 0.25, 0.25]], "relaxed_in": "r²SCAN", "starting_structure": "a measured one from the Crystallography Open Database"}, "measured": ["The measured highest infrared-active phonon that isn't an LO mode is 540 cm⁻¹, at 300 K, by infrared absorption, on a powder in polyethylene (Lan et al., arXiv:1402.3603, 2014).", "A measured frequency includes anharmonicity, which a harmonic one leaves out, and a mode that the measurement doesn't see can lie higher."], "ground_state": {"method": "r²SCAN", "program": "dft", "energy_above_hull_meV_per_atom": 0, "magnetic_order": "none"}, "notes_on_the_results": {"notes": ["In r²SCAN the crystal has almost no gap, so any laser would be in resonance.", "In r²SCAN the least direct gap is only 0.24 eV, under our limit of 0.7 eV, below which a response of third order depends strongly on the gap, and may not be converged. So the lines' areas, the permittivity and any longitudinal frequency are unsettled, and nothing that rests on them counts as a value.", "By the unsettled areas, the line of largest area, at 436 cm⁻¹ and of symmetry T2g, has an efficiency of 3.13 × 10⁻⁹ per cm and steradian.", "With a least direct gap of only 0.24 eV in r²SCAN, the Raman strengths are rough, and in our test a gap of 1.2 eV gave ZnO the wrong strongest line. They grow fast as a gap narrows, so any error in the gap shows in them, and a laser of 2.33 eV that is near the real gap, or above it, gives other strengths, by resonance.", "Its harmonic spectrum, by frozen waves, leaves it unsettled whether any mode is imaginary. The lowest came out at 6i cm⁻¹ at q = (2/5, 0, 0)."]}, "run_times": {"this_property": ["r²SCAN DFPT Γ-point phonons with their ground state, 2 runs (6 atoms): 17 s (500 k-points) and 28 s (1,372 k-points) on 16 vCPUs (AMD EPYC).", "r²SCAN DFPT Raman tensors and χ⁽²⁾ with their ground state (6 atoms, 5×5×5 k-mesh, 11×11×11 k-mesh for the density and further k-points of its own for the field's response): 2.3 min on 16 vCPUs (AMD EPYC).", "Together these used 49 vCPU-minutes."]}}